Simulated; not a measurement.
{"formula": "Ca3Cu2Zn2As4", "space_group": "P-3m1", "property": "surface energy and band edges", "of": {"face": "(0 1 -1 3)", "termination": "Zn, with As at 0.25 Å beneath it as cut"}, "method": {"name": "r²SCAN on a slab, with HSE06 for the band edges that are marked so", "program": "dft", "known_error": "In our tests on ten faces, ionisation energies were on average 0.4 eV off in HSE06 and 0.8 in r²SCAN, and up to 1.1 and 1.7 too low (MgO), and seven faces' affinities 0.3 and 0.4 eV off on average, and up to 0.9 and 1.2; the surface energy is untested."}, "notes": ["The band edges are the crystal's own, and leave out the face's states in the gap.", "The slab is bare and stoichiometric. A learned potential (PET-OMat) chose its cut and starting positions, from which r²SCAN relaxed it, with its middle held. A reconstruction may have been missed."], "caution": "The crystal's structure or ground state is in some doubt; see the notes after the results.", "structure": {"cell": {"a": 4.155, "c": 14.911}, "sites": [["Ca", "1a", 0, 0, 0], ["Ca", "2c", 0, 0, 0.2661], ["Cu", "2d", "1/3", "2/3", 0.1347], ["Zn", "2d", "1/3", "2/3", 0.5616], ["As", "2d", "1/3", "2/3", 0.3876], ["As", "2d", "1/3", "2/3", 0.8669]], "relaxed_in": "r²SCAN", "starting_structure": "a calculated one from the Open Quantum Materials Database", "slab": {"atoms": 66, "thickness_A": 17.5, "surface_cell": {"a": 4.15, "b": 18.52, "gamma": 96.4}}}, "values": {"surface_energy_J_per_m2": 0.77, "ionisation_energy_eV": 3.34, "electron_affinity_eV": 3.12, "ionisation_energy_hse06_eV": 3.52, "electron_affinity_hse06_eV": 2.85, "gap_at_face_eV": 0.04, "empty_surface_states_below_conduction_bottom_eV": 0.18, "tensile_surface_stress_averaged_over_directions_N_per_m": 0.2, "outer_atoms_move_out_from_slab_middle_A": {"Zn": -0.51}}, "ground_state": {"method": "r²SCAN", "program": "dft", "energy_above_hull_meV_per_atom": 0, "magnetic_order": "none"}, "notes_on_the_results": {"notes": ["The cut breaks 10.5 Ca–As (3.01 to 3.11 Å), 2.6 Cu–As (2.40 Å) and 2.6 Zn–As (2.52 Å) bonds per nm², besides 5.2 Ca–Cu (3.10 Å) and 1.3 Zn–Zn (3.02 Å) contacts, for the two new faces together.", "The remaining notes are on the crystal's structure and ground state.", "In r²SCAN, a gap as narrow as this crystal's is often half the real one, or less."]}, "run_times": {"this_property": ["The learned potential PET-OMat, first guess at the structure, which DFT may not use (11 atoms): 7 s on 4 vCPUs (AMD EPYC).", "The learned potential PET-OMat, screening and relaxations of candidate slabs, 3 runs (at most 128 atoms): from 47 s (1 face) to 5.1 min (13 faces) on 16 vCPUs, summing to 7.3 min.", "r²SCAN relaxation in a fixed cell (11 atoms, 36 k-points, cell with vacuum, 3 steps): 15 s on 4 vCPUs (AMD EPYC).", "r²SCAN relaxation in a fixed cell, 6 runs (cell with vacuum): from 10 s (22 atoms, 36 k-points, 2 steps) to 3.0 min (55 atoms, 27 k-points, 6 steps) on 16 vCPUs (AMD EPYC), summing to 8.2 min.", "r²SCAN single point, 6 runs: from 7 s (11 atoms, 16 k-points, cell with vacuum) to 45 s (44 atoms, 4 k-points, cell with vacuum) on 4 vCPUs (AMD EPYC), summing to 1.9 min.", "r²SCAN single point, 6 runs: from 21 s (33 atoms, 10 k-points, cell with vacuum) to 3.1 min (55 atoms, 52 k-points, cell with vacuum) on 16 vCPUs (AMD EPYC), summing to 8.0 min.", "r²SCAN single point with band energies, 2 runs (cell with vacuum): 14 s (22 atoms, 49 k-points, bands at 16 k-points) and 1.8 min (66 atoms, 14 k-points, bands at 14 k-points) on 16 vCPUs (AMD EPYC).", "r²SCAN single point with band energies (11 atoms, 98 k-points, bands at 1 k-point): 10 s on 4 vCPUs (AMD EPYC).", "HSE06 single point with band energies (11 atoms, 98 k-points, bands at 1 k-point): 33 s on 16 vCPUs (AMD EPYC).", "HSE06 single point with band energies, 2 runs (11 atoms, 98 k-points): 32 s (bands at 1 k-point) and 46 s (bands at 4 k-points) on 16 vCPUs (AMD EPYC).", "HSE06 single point, 3 runs (cell with vacuum): from 15 s (11 atoms, 16 k-points) to 3.2 min (33 atoms, 10 k-points) on 16 vCPUs (AMD EPYC), summing to 6.0 min.", "Together these used 9.1 vCPU-hours.", "These runs were for 3 cuts of its faces together."]}}